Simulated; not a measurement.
{"material": "amorphous Si₅₂Y₂₃Al₁₈Ba₇ oxynitride with 33% N", "family": "silicate glasses and oxynitrides", "design": {"base": "Si", "second": "Ba", "second_percent": 7, "third": "Al", "third_percent": 18, "fourth": "Y", "fourth_percent": 23, "nitrogen": 33}, "nominal_atomic_percent": {"Al": 7.26, "Ba": 2.82, "N": 19.7, "O": 39.99, "Si": 20.96, "Y": 9.27}, "method": "One cell of this glass, which learned potentials quenched from the melt and DFT then relaxed. One cell's values scatter about the glass's. Springs kept the hot anions from pairing. So fast a quench leaves more disorder than a real glass has, and the composition may really crystallise or unmix. VASP then calculated the cells in r²SCAN+rVV10 at one k-point, without spin. A cell counts as relaxed if no force is over 0.15 eV/Å. A learned potential proposes how the ions follow a strain or a field, and directions in which it slides are pinned. That can leave one cell's modulus a fifth too high. The moduli are Voigt's averages, an upper bound. Neighbours are counted within 1.32 times the cation's usual distance to its three nearest anions, and their means are over the cations. The mean bond length averages each kind of bond's median. The formation energy is from the elements' crystals and molecules, whose runs had their own cutoff and k-meshes, with no correction. The electrons' responses are plain r²SCAN's. The spectrum is of independent electrons on a finer mesh, with the empty bands raised by HSE06's shift. Tauc's line is fitted where α is 30,000 to 200,000 per cm, and no gap is given where it ends well below the cells' lowest transitions. The index is at 633 nm, from ε∞ in a finite field, with that spectrum's dispersion.", "check_against_measurements": {"summary": "Against measurements on dense films and bulk glasses of oxides and oxynitrides, this method's mean error, and its root-mean-square error in a change, were: density 1% low and 5% (45 cases); Young's modulus 18% low and 21% (29 cases); index 1% high and 3% (34 cases); dielectric constant κ 3% low and 37% (76 cases); Tauc gap 13% low and 23% (31 cases, and 1 with no value). Over amorphous materials of all sorts, they were 1% high and 2% for 50 bond lengths, and 1% high and 13% for 53 coordination numbers. No formation energy or thermal conductivity was compared.", "properties": {"density": {"bar": "met", "least_change_taken_as_resolved": "12%"}, "Young's modulus": {"bar": "missed, with an error in a change of 21% (23% among films), against a bar of 11% and 64% for predicting no change", "least_change_taken_as_resolved": "26%"}, "refractive index": {"bar": "missed, with an error in a change of 4.1% among films, against a bar of 3.5% and 19% for predicting no change", "least_change_taken_as_resolved": "7%"}, "dielectric constant κ": {"bar": "missed, with an error in a change of 37% (45% among films), against a bar of 15% and 90% for predicting no change", "least_change_taken_as_resolved": "45%"}, "Tauc gap": {"bar": "missed, with an error in a change of 23%, against a bar of 9% and 39% for predicting no change", "least_change_taken_as_resolved": "26%"}, "mean bond length": {"bar": "missed, with an error in a change of 2.7% among films, against a bar of 2% and 22% for predicting no change", "least_change_taken_as_resolved": "4%"}, "mean coordination number": {"bar": "missed, with an error in a change of 13% (15% among films), against a bar of 10% and 69% for predicting no change", "least_change_taken_as_resolved": "17%"}}}, "atoms_in_the_cell": {"Al": 7, "Ba": 3, "N": 20, "O": 41, "Si": 22, "Y": 9}, "density_g_per_cm3": 3.643, "youngs_modulus_gpa": 133.73, "mean_coordination": 4.78, "mean_bond_length_angstrom": 2.048, "formation_energy_ev_per_atom": -2.575, "static_dielectric_constant": 9.551, "refractive_index": 1.837, "tauc_gap_ev": 4.209, "bulk_modulus_gpa": 96.193, "shear_modulus_gpa": 52.721, "electronic_dielectric_constant": 3.288, "hse06_gap_between_levels_at_gamma_ev": 4.241, "failures": [], "structure_from_the_learned_potential": {"cubic_cell_side_angstrom": 11.045, "positions_angstrom": {"Al": [[5.916, 4.986, 6.777], [7.193, 7.849, 7.645], [1.602, 7.374, 10.396], [6.639, 5.865, 1.09], [0.054, 4.355, 6.825], [9.29, 9.892, 6.065], [10.516, 0.156, 0.809]], "Ba": [[4.88, 0.672, 0.04], [3.359, 4.898, 1.474], [9.523, 8.139, 10.827]], "N": [[2.105, 7.512, 1.16], [1.485, 4.77, 5.719], [3.277, 10.074, 1.36], [5.725, 2.487, 9.287], [4.446, 5.085, 7.953], [0.445, 9.659, 1.466], [5.639, 5.162, 10.782], [1.162, 0.831, 0.263], [7.076, 5.057, 8.457], [6.985, 6.701, 6.192], [4.768, 8.116, 0.244], [10.407, 10.258, 7.474], [6.741, 0.708, 6.96], [0.008, 3.275, 10.573], [5.937, 9.919, 4.589], [7.746, 4.686, 4.477], [9.315, 5.088, 6.757], [5.713, 7.417, 8.755], [10.288, 7.35, 2.301], [10.401, 1.11, 2.434]], "O": [[4.426, 1.305, 2.538], [0.718, 8.466, 9.282], [2.782, 3.051, 10.737], [1.413, 8.035, 3.747], [3.043, 7.122, 9.401], [1.316, 3.016, 1.896], [0.51, 6.047, 10.621], [6.892, 9.683, 10.279], [0.83, 4.895, 8.358], [7.885, 9.357, 7.036], [3.292, 7.686, 5.592], [1.9, 0.552, 2.825], [8.171, 2.175, 8.423], [4.803, 1.215, 5.045], [4.165, 8.215, 2.923], [9.512, 0.537, 5.223], [7.277, 7.484, 0.801], [1.922, 10.316, 7.74], [4.422, 10.32, 6.722], [6.417, 3.258, 6.63], [1.056, 8.131, 6.631], [5.139, 5.204, 5.098], [5.854, 5.831, 2.744], [9.396, 6.532, 4.518], [9.442, 4.984, 9.508], [8.931, 2.6, 3.864], [3.337, 3.235, 4.147], [7.992, 0.099, 3.137], [0.944, 2.316, 4.433], [2.455, 2.337, 6.555], [8.679, 7.25, 8.458], [10.635, 2.66, 6.794], [2.077, 10.13, 5.095], [7.999, 4.713, 1.262], [7.832, 8.403, 3.402], [9.352, 10.872, 10.659], [3.988, 9.54, 9.19], [3.567, 0.925, 8.733], [6.287, 9.76, 1.812], [9.932, 9.046, 4.688], [5.794, 3.247, 3.358]], "Si": [[8.64, 5.644, 8.245], [9.231, 1.027, 3.627], [1.301, 2.522, 0.201], [6.174, 4.705, 3.923], [3.553, 8.427, 1.415], [0.019, 4.718, 9.826], [8.32, 5.867, 5.552], [4.419, 8.042, 9.606], [3.511, 10.565, 8.045], [0.85, 1.789, 2.878], [1.772, 10.735, 1.349], [6.36, 8.777, 0.462], [5.617, 5.685, 9.159], [5.652, 0.013, 5.894], [9.431, 7.927, 3.645], [1.907, 8.532, 5.213], [0.65, 9.247, 7.866], [2.114, 3.293, 5.266], [7.034, 9.847, 3.281], [0.763, 8.128, 2.203], [4.606, 2.25, 3.798], [6.551, 2.136, 7.884]], "Y": [[9.35, 4.654, 2.864], [8.568, 2.725, 6.051], [3.581, 3.03, 8.669], [2.586, 6.174, 7.165], [7.513, 3.65, 10.204], [3.761, 10.475, 3.565], [0.723, 0.839, 6.338], [8.336, 10.895, 8.774], [5.305, 7.5, 4.624]]}}, "structure_relaxed_by_dft": {"cubic_cell_side_angstrom": 11.043, "positions_angstrom": {"Al": [[5.923, 4.984, 6.777], [7.182, 7.859, 7.645], [1.61, 7.356, 10.393], [6.632, 5.858, 1.091], [0.062, 4.383, 6.805], [9.292, 9.903, 6.061], [10.51, 0.136, 0.81]], "Ba": [[4.826, 0.647, 11.039], [3.342, 4.864, 1.501], [9.515, 8.107, 10.831]], "N": [[2.111, 7.491, 1.164], [1.489, 4.782, 5.688], [3.261, 10.049, 1.374], [5.736, 2.478, 9.29], [4.453, 5.099, 7.949], [0.435, 9.631, 1.452], [5.629, 5.153, 10.787], [1.159, 0.812, 0.261], [7.084, 5.055, 8.461], [6.973, 6.696, 6.203], [4.769, 8.127, 0.243], [10.401, 10.257, 7.484], [6.731, 0.702, 6.959], [0.015, 3.241, 10.516], [5.93, 9.913, 4.593], [7.745, 4.7, 4.485], [9.322, 5.114, 6.754], [5.719, 7.419, 8.764], [10.306, 7.312, 2.318], [10.395, 1.076, 2.442]], "O": [[4.432, 1.292, 2.523], [0.701, 8.436, 9.284], [2.789, 3.035, 10.739], [1.42, 8.058, 3.748], [3.053, 7.128, 9.399], [1.286, 3.003, 1.876], [0.535, 6.015, 10.639], [6.898, 9.672, 10.282], [0.832, 4.915, 8.341], [7.881, 9.355, 7.015], [3.279, 7.706, 5.603], [1.894, 0.547, 2.816], [8.177, 2.18, 8.413], [4.79, 1.207, 5.045], [4.176, 8.196, 2.927], [9.504, 0.553, 5.236], [7.268, 7.478, 0.822], [1.917, 10.287, 7.76], [4.409, 10.302, 6.713], [6.419, 3.259, 6.632], [1.033, 8.125, 6.634], [5.133, 5.195, 5.1], [5.849, 5.802, 2.733], [9.38, 6.555, 4.52], [9.454, 5.0, 9.51], [8.976, 2.632, 3.865], [3.34, 3.232, 4.121], [7.961, 0.143, 3.175], [0.953, 2.311, 4.429], [2.463, 2.355, 6.543], [8.668, 7.263, 8.463], [10.646, 2.688, 6.776], [2.048, 10.155, 5.117], [8.02, 4.736, 1.256], [7.87, 8.446, 3.382], [9.334, 10.853, 10.669], [3.998, 9.557, 9.197], [3.557, 0.939, 8.694], [6.282, 9.77, 1.818], [9.959, 9.062, 4.69], [5.818, 3.225, 3.379]], "Si": [[8.643, 5.654, 8.247], [9.231, 1.047, 3.638], [1.298, 2.5, 0.184], [6.177, 4.699, 3.929], [3.556, 8.409, 1.422], [0.03, 4.71, 9.809], [8.31, 5.883, 5.557], [4.428, 8.052, 9.605], [3.503, 10.56, 8.036], [0.837, 1.777, 2.876], [1.762, 10.713, 1.347], [6.356, 8.777, 0.474], [5.626, 5.686, 9.162], [5.644, 0.006, 5.893], [9.451, 7.944, 3.646], [1.885, 8.55, 5.228], [0.633, 9.235, 7.875], [2.116, 3.3, 5.247], [7.028, 9.866, 3.287], [0.774, 8.11, 2.2], [4.61, 2.237, 3.789], [6.552, 2.124, 7.878]], "Y": [[9.365, 4.712, 2.863], [8.582, 2.747, 6.05], [3.596, 3.046, 8.663], [2.599, 6.17, 7.161], [7.515, 3.639, 10.202], [3.743, 10.47, 3.57], [0.731, 0.853, 6.356], [8.331, 10.9, 8.778], [5.287, 7.492, 4.637]]}}, "run_times": ["melt and quench on the learned potential PET-MAD-S 1.6 (with VASP's single points, to correct its pressure), 6 runs (97 to 102 atoms): 3,398 to 3,812 s each on 4 vCPUs (Intel Xeon).", "r²SCAN+rVV10 relaxation in VASP, 6 runs (97 to 102 atoms): 378 to 1,157 s each on 16 vCPUs (AMD EPYC, Intel Xeon).", "r²SCAN response to a field in VASP, 4 runs (97 to 102 atoms): 1,113 to 1,707 s each on 16 vCPUs (AMD EPYC, Intel Xeon).", "r²SCAN+rVV10 force constants in VASP, 4 runs (97 to 102 atoms): 418 to 1,083 s each on 16 vCPUs (AMD EPYC, Intel Xeon).", "r²SCAN+rVV10 elastic constants in VASP, 6 runs (97 to 102 atoms): 802 to 1,478 s each on 16 vCPUs (AMD EPYC, Intel Xeon).", "HSE06 levels in VASP, 4 runs (97 to 102 atoms): 162 to 285 s each on 16 vCPUs (AMD EPYC).", "r²SCAN optical spectrum in VASP, 4 runs (97 to 102 atoms): 687 to 877 s each on 16 vCPUs (AMD EPYC)."]}